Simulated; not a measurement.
{"formula": "HoVO4", "space_group": "I4_1/amd", "property": "the elastic constants, and the bulk, shear and Young's moduli", "method": {"name": "small strains, starting from the crystal as relaxed in PBE", "program": "our DFT code", "run_in": "PBE", "as_run": ["Our DFT code strained the relaxed crystal, in PBE."], "in_general": "The cell is strained slightly along each independent direction, its atoms are relaxed, and the elastic constants are read from the stresses, in the ground state's own method and magnetic order. The moduli are Hill's means for a dense polycrystal at 0 K. They say how a perfect crystal gives at first, and nothing of when it yields or breaks. Our DFT code, VASP or ABINIT gives the forces and stresses, and our own scripts fit the constants to them. Outside our DFT code they also relax the atoms, and they correct VASP's stress for its cutoff.", "caveats": ["Our PAW files hold the 4f electrons of Ho in the core, as those of a trivalent ion, so its 4f moments and levels are left out unless a method treats that shell by name."]}, "notes": ["Our DFT code strained the relaxed crystal, in PBE."], "caution": "Some of these results are doubtful; see the notes after them.", "structure": {"origin_choice": 2, "cell": {"a": 7.163, "c": 6.288}, "sites": [["Ho", "4a", 0, 0.75, 0.125], ["V", "4b", 0, 0.25, 0.375], ["O", "16h", 0, 0.0655, 0.2003]], "relaxed_in": "PBE", "starting_structure": "a measured one from the Crystallography Open Database"}, "values": {"bulk_modulus_in_GPa": 131, "shear_modulus_in_GPa": 51, "Young's_modulus_in_GPa": 135}, "notes_on_the_results": {"notes": ["Elastic constants in GPa (atoms relaxed under strains of about 1%, x along a and y in the plane of a and b): C₁₁ = 235, C₁₂ = 46.4, C₁₃ = 84.1, C₃₃ = 301, C₄₄ = 45.3, C₆₆ = 19.6.", "A polycrystal, by Hill's mean: bulk modulus 131 GPa, shear modulus 50.9 GPa, Young's modulus 135 GPa, Poisson's ratio 0.33. The crystal is so anisotropic that the mean is only a rough guide, since Reuss's and Voigt's bounds put the shear modulus between 42.7 and 59.1 GPa."]}, "run_times": {"this_calculation": ["Our DFT code, PBE relaxation in a fixed cell for the elastic constants (12 atoms, 5×5×5 k-mesh, 6 steps): 10 s on 16 vCPUs (AMD EPYC).", "Our DFT code, PBE relaxation in a fixed cell for the elastic constants, 3 runs (12 atoms, 5×5×5 k-mesh): from 18 s (4 steps) to 64 s (6 steps) on 4 vCPUs, summing to 1.9 min.", "Together these used 10 vCPU-minutes."]}}